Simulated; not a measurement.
{"material": "amorphous Sn₀.₈Ta₀.₂O₂.₁ on GaN", "family": "amorphous insulators on GaN and silicon carbide", "design": {"channel": "GaN", "host": "Sn", "guest": "Ta", "share": 0.2, "nitrogen": 0}, "what": "one periodic stack of amorphous Sn₀.₈Ta₀.₂O₂.₁ and GaN(0001), with two interfaces", "formula": "Ga120Sn32Ta8H18N120O93", "method": "Quenched from the melt with the learned potential PET-MAD, and partly relaxed in r²SCAN with the channel's inner planes held. The barriers use this stack's line-up, HSE06 edges for the channel, and dielectric-dependent PBE0 edges for the vibrating glass. The channel is two mirrored halves, whose backs are capped with hydrogen and face each other across a gap.", "check_against_measurements": {"summary": "Barriers for holes were compared with 18 photoemission values from three groups, mostly of simple oxides on GaN. A change of insulator within one group's values was 0.63 eV off, against 1.03 eV for predicting no change, but among the metal oxides alone it was hardly better than predicting no change. Barriers for electrons failed the same check (1.6 eV off, no better than no change), and oxynitrides, the interface's own dipole and the other properties are unchecked.", "properties": {"barrier for holes": {"bar": "missed, with an error in a change of 0.63 eV, where 0.5 was allowed and predicting no change gives 1.03", "least_change_taken_as_resolved": "0.65 eV"}}, "failed": {"barrier for electrons": "an error in a change of 1.63 eV, against a bar of 0.50 and 1.60 for predicting no change"}}, "known_limit": "Against 12 measured cases on GaN and SiC, ten of this method's conduction edges were within about 0.8 eV, as often high as low. MgO's was about 3 eV too low, and that of an oxide of Al and Ti 1.5 eV too high. So a change in the barrier for electrons between insulators was no better than predicting none.", "caveats": ["By our own rule, a cell is partly crystallised if its cations' strongest Bragg peak is over half a perfect crystal's. Glassy ones have 0.15 to 0.4 of it, and some lie between.", "The hybrid's gaps of these glasses can miss those of real films by about 2 eV either way. Silica's is 9.9 eV against a measured 8.9 (Afanas'ev and Stesmans, 2000), and MgO's barriers on GaN are 2.3 eV for holes and 0.1 for electrons, against a measured 1.2 and 2.8 (Supardan and colleagues, 2019)."], "quench_ps": 14.4, "partly_crystallised": false, "strongest_bragg_peak_of_the_cations": 0.282, "barriers_ev": {"electrons": -0.507, "holes": 1.156}, "r2scan_gap_at_one_k_point_ev": 1.353, "largest_force_left_ev_angstrom": 0.056, "structure_from_learned_potential": {"lattice_angstrom": [[9.567, 5.524, 0.0], [-9.567, 5.524, 0.0], [0.0, 0.0, 48.764]], "sites_fractional": [["Ga", 0.0002, 0.4993, 0.5739], ["Ga", 0.1655, 0.8309, 0.576], ["Ga", 0.0008, 0.9977, 0.5747], ["Ga", 0.1667, 0.3336, 0.5754], ["Ga", 0.3327, 0.6685, 0.5745], ["Ga", 0.3361, 0.1683, 0.5761], ["Ga", 0.5033, 0.5005, 0.5759], ["Ga", 0.6638, 0.8286, 0.5748], ["Ga", 0.5017, 0.0012, 0.5735], ["Ga", 0.6678, 0.3321, 0.5752], ["Ga", 0.8327, 0.6654, 0.5741], ["Ga", 0.8306, 0.1633, 0.5749], ["N", 0.1663, 0.6681, 0.5612], ["N", 0.3305, 0.9993, 0.5625], ["N", 0.1679, 0.1669, 0.5629], ["N", 0.3358, 0.501, 0.5628], ["N", 0.5004, 0.8332, 0.5617], ["N", 0.5008, 0.3344, 0.5621], ["N", 0.6655, 0.6638, 0.5617], ["N", 0.8327, 0.9956, 0.5618], ["N", 0.6669, 0.1662, 0.561], ["N", 0.8338, 0.4995, 0.5619], ["N", 0.0015, 0.8318, 0.562], ["N", 0.9995, 0.3302, 0.562], ["Ga", 0.1668, 0.6674, 0.5219], ["Ga", 0.3323, 0.9999, 0.5224], ["Ga", 0.1671, 0.1668, 0.5226], ["Ga", 0.334, 0.5002, 0.5225], ["Ga", 0.5003, 0.8334, 0.5219], ["Ga", 0.5003, 0.3336, 0.5224], ["Ga", 0.6662, 0.666, 0.522], ["Ga", 0.8331, 0.9994, 0.5222], ["Ga", 0.6669, 0.1668, 0.5217], ["Ga", 0.8332, 0.4996, 0.5221], ["Ga", 0.0008, 0.8332, 0.5221], ["Ga", 0.9999, 0.3325, 0.5222], ["N", 0.0, 0.5, 0.509], ["N", 0.1667, 0.8333, 0.509], ["N", 0.0, 0.0, 0.509], ["N", 0.1667, 0.3333, 0.509], ["N", 0.3333, 0.6667, 0.509], ["N", 0.3333, 0.1667, 0.509], ["N", 0.5, 0.5, 0.509], ["N", 0.6667, 0.8333, 0.509], ["N", 0.5, 0.0, 0.509], ["N", 0.6667, 0.3333, 0.509], ["N", 0.8333, 0.6667, 0.509], ["N", 0.8333, 0.1667, 0.509], ["Ga", 0.0, 0.5, 0.4689], ["Ga", 0.1667, 0.8333, 0.4689], ["Ga", 0.0, 0.0, 0.4689], ["Ga", 0.1667, 0.3333, 0.4689], ["Ga", 0.3333, 0.6667, 0.4689], ["Ga", 0.3333, 0.1667, 0.4689], ["Ga", 0.5, 0.5, 0.4689], ["Ga", 0.6667, 0.8333, 0.4689], ["Ga", 0.5, 0.0, 0.4689], ["Ga", 0.6667, 0.3333, 0.4689], ["Ga", 0.8333, 0.6667, 0.4689], ["Ga", 0.8333, 0.1667, 0.4689], ["N", 0.1667, 0.6667, 0.4557], ["N", 0.3333, 1.0, 0.4557], ["N", 0.1667, 0.1667, 0.4557], ["N", 0.3333, 0.5, 0.4557], ["N", 0.5, 0.8333, 0.4557], ["N", 0.5, 0.3333, 0.4557], ["N", 0.6667, 0.6667, 0.4557], ["N", 0.8333, 1.0, 0.4557], ["N", 0.6667, 0.1667, 0.4557], ["N", 0.8333, 0.5, 0.4557], ["N", 0.0, 0.8333, 0.4557], ["N", 1.0, 0.3333, 0.4557], ["Ga", 0.1667, 0.6667, 0.4156], ["Ga", 0.3333, 1.0, 0.4156], ["Ga", 0.1667, 0.1667, 0.4156], ["Ga", 0.3333, 0.5, 0.4156], ["Ga", 0.5, 0.8333, 0.4156], ["Ga", 0.5, 0.3333, 0.4156], ["Ga", 0.6667, 0.6667, 0.4156], ["Ga", 0.8333, 1.0, 0.4156], ["Ga", 0.6667, 0.1667, 0.4156], ["Ga", 0.8333, 0.5, 0.4156], ["Ga", 0.0, 0.8333, 0.4156], ["Ga", 1.0, 0.3333, 0.4156], ["N", 0.0, 0.5, 0.4025], ["N", 0.1667, 0.8333, 0.4025], ["N", 0.0, 0.0, 0.4025], ["N", 0.1667, 0.3333, 0.4025], ["N", 0.3333, 0.6667, 0.4025], ["N", 0.3333, 0.1667, 0.4025], ["N", 0.5, 0.5, 0.4025], ["N", 0.6667, 0.8333, 0.4025], ["N", 0.5, 0.0, 0.4025], ["N", 0.6667, 0.3333, 0.4025], ["N", 0.8333, 0.6667, 0.4025], ["N", 0.8333, 0.1667, 0.4025], ["Ga", 0.0, 0.5, 0.3623], ["Ga", 0.1667, 0.8333, 0.3623], ["Ga", 0.0, 0.0, 0.3623], ["Ga", 0.1667, 0.3333, 0.3623], ["Ga", 0.3333, 0.6667, 0.3623], ["Ga", 0.3333, 0.1667, 0.3623], ["Ga", 0.5, 0.5, 0.3623], ["Ga", 0.6667, 0.8333, 0.3623], ["Ga", 0.5, 0.0, 0.3623], ["Ga", 0.6667, 0.3333, 0.3623], ["Ga", 0.8333, 0.6667, 0.3623], ["Ga", 0.8333, 0.1667, 0.3623], ["N", 0.1667, 0.6667, 0.3492], ["N", 0.3333, 1.0, 0.3492], ["N", 0.1667, 0.1667, 0.3492], ["N", 0.3333, 0.5, 0.3492], ["N", 0.5, 0.8333, 0.3492], ["N", 0.5, 0.3333, 0.3492], ["N", 0.6667, 0.6667, 0.3492], ["N", 0.8333, 1.0, 0.3492], ["N", 0.6667, 0.1667, 0.3492], ["N", 0.8333, 0.5, 0.3492], ["N", 0.0, 0.8333, 0.3492], ["N", 1.0, 0.3333, 0.3492], ["H", 0.3333, 1.0, 0.3283], ["H", 0.1667, 0.1667, 0.3283], ["H", 0.3333, 0.5, 0.3283], ["H", 0.5, 0.8333, 0.3283], ["H", 0.6667, 0.6667, 0.3283], ["H", 0.6667, 0.1667, 0.3283], ["H", 0.8333, 0.5, 0.3283], ["H", 0.0, 0.8333, 0.3283], ["H", 1.0, 0.3333, 0.3283], ["Ga", 0.9968, 0.4952, 0.0004], ["Ga", 0.1609, 0.8309, 0.9996], ["Ga", 0.0, 0.0058, 0.001], ["Ga", 0.1658, 0.3312, 0.0003], ["Ga", 0.3267, 0.6653, 0.9999], ["Ga", 0.3303, 0.1636, 0.0019], ["Ga", 0.4953, 0.501, 0.999], ["Ga", 0.667, 0.8337, 0.9976], ["Ga", 0.4997, 0.9989, 0.0022], ["Ga", 0.6626, 0.3286, 0.9994], ["Ga", 0.8283, 0.6645, 0.9991], ["Ga", 0.8282, 0.1668, 0.9986], ["N", 0.1608, 0.6662, 0.0133], ["N", 0.3267, 0.9947, 0.0137], ["N", 0.1668, 0.1676, 0.0146], ["N", 0.3303, 0.5002, 0.0132], ["N", 0.4976, 0.8277, 0.0128], ["N", 0.4976, 0.3347, 0.0125], ["N", 0.6632, 0.6643, 0.0127], ["N", 0.8312, 0.0016, 0.0127], ["N", 0.6651, 0.1671, 0.0146], ["N", 0.8296, 0.4983, 0.0124], ["N", 0.9953, 0.8331, 0.0125], ["N", 1.0, 0.3313, 0.0132], ["Ga", 0.1662, 0.6667, 0.0531], ["Ga", 0.3322, 0.9988, 0.0534], ["Ga", 0.1665, 0.1671, 0.0538], ["Ga", 0.3332, 0.5, 0.0529], ["Ga", 0.5003, 0.8319, 0.0527], ["Ga", 0.5006, 0.3344, 0.0528], ["Ga", 0.6663, 0.6667, 0.0525], ["Ga", 0.8324, 0.0003, 0.0525], ["Ga", 0.6675, 0.1674, 0.0535], ["Ga", 0.8327, 0.4998, 0.0526], ["Ga", 0.9993, 0.833, 0.0528], ["Ga", 0.9999, 0.3326, 0.0529], ["N", 0.0, 0.5, 0.0664], ["N", 0.1667, 0.8333, 0.0664], ["N", 0.0, 0.0, 0.0664], ["N", 0.1667, 0.3333, 0.0664], ["N", 0.3333, 0.6667, 0.0664], ["N", 0.3333, 0.1667, 0.0664], ["N", 0.5, 0.5, 0.0664], ["N", 0.6667, 0.8333, 0.0664], ["N", 0.5, 0.0, 0.0664], ["N", 0.6667, 0.3333, 0.0664], ["N", 0.8333, 0.6667, 0.0664], ["N", 0.8333, 0.1667, 0.0664], ["Ga", 0.0, 0.5, 0.1065], ["Ga", 0.1667, 0.8333, 0.1065], ["Ga", 0.0, 0.0, 0.1065], ["Ga", 0.1667, 0.3333, 0.1065], ["Ga", 0.3333, 0.6667, 0.1065], ["Ga", 0.3333, 0.1667, 0.1065], ["Ga", 0.5, 0.5, 0.1065], ["Ga", 0.6667, 0.8333, 0.1065], ["Ga", 0.5, 0.0, 0.1065], ["Ga", 0.6667, 0.3333, 0.1065], ["Ga", 0.8333, 0.6667, 0.1065], ["Ga", 0.8333, 0.1667, 0.1065], ["N", 0.1667, 0.6667, 0.1196], ["N", 0.3333, 1.0, 0.1196], ["N", 0.1667, 0.1667, 0.1196], ["N", 0.3333, 0.5, 0.1196], ["N", 0.5, 0.8333, 0.1196], ["N", 0.5, 0.3333, 0.1196], ["N", 0.6667, 0.6667, 0.1196], ["N", 0.8333, 1.0, 0.1196], ["N", 0.6667, 0.1667, 0.1196], ["N", 0.8333, 0.5, 0.1196], ["N", 0.0, 0.8333, 0.1196], ["N", 1.0, 0.3333, 0.1196], ["Ga", 0.1667, 0.6667, 0.1598], ["Ga", 0.3333, 1.0, 0.1598], ["Ga", 0.1667, 0.1667, 0.1598], ["Ga", 0.3333, 0.5, 0.1598], ["Ga", 0.5, 0.8333, 0.1598], ["Ga", 0.5, 0.3333, 0.1598], ["Ga", 0.6667, 0.6667, 0.1598], ["Ga", 0.8333, 1.0, 0.1598], ["Ga", 0.6667, 0.1667, 0.1598], ["Ga", 0.8333, 0.5, 0.1598], ["Ga", 0.0, 0.8333, 0.1598], ["Ga", 1.0, 0.3333, 0.1598], ["N", 0.0, 0.5, 0.1729], ["N", 0.1667, 0.8333, 0.1729], ["N", 0.0, 0.0, 0.1729], ["N", 0.1667, 0.3333, 0.1729], ["N", 0.3333, 0.6667, 0.1729], ["N", 0.3333, 0.1667, 0.1729], ["N", 0.5, 0.5, 0.1729], ["N", 0.6667, 0.8333, 0.1729], ["N", 0.5, 0.0, 0.1729], ["N", 0.6667, 0.3333, 0.1729], ["N", 0.8333, 0.6667, 0.1729], ["N", 0.8333, 0.1667, 0.1729], ["Ga", 0.0, 0.5, 0.213], ["Ga", 0.1667, 0.8333, 0.213], ["Ga", 0.0, 0.0, 0.213], ["Ga", 0.1667, 0.3333, 0.213], ["Ga", 0.3333, 0.6667, 0.213], ["Ga", 0.3333, 0.1667, 0.213], ["Ga", 0.5, 0.5, 0.213], ["Ga", 0.6667, 0.8333, 0.213], ["Ga", 0.5, 0.0, 0.213], ["Ga", 0.6667, 0.3333, 0.213], ["Ga", 0.8333, 0.6667, 0.213], ["Ga", 0.8333, 0.1667, 0.213], ["N", 0.1667, 0.6667, 0.2262], ["N", 0.3333, 1.0, 0.2262], ["N", 0.1667, 0.1667, 0.2262], ["N", 0.3333, 0.5, 0.2262], ["N", 0.5, 0.8333, 0.2262], ["N", 0.5, 0.3333, 0.2262], ["N", 0.6667, 0.6667, 0.2262], ["N", 0.8333, 1.0, 0.2262], ["N", 0.6667, 0.1667, 0.2262], ["N", 0.8333, 0.5, 0.2262], ["N", 0.0, 0.8333, 0.2262], ["N", 1.0, 0.3333, 0.2262], ["H", 0.3333, 1.0, 0.2471], ["H", 0.1667, 0.1667, 0.2471], ["H", 0.3333, 0.5, 0.2471], ["H", 0.5, 0.8333, 0.2471], ["H", 0.6667, 0.6667, 0.2471], ["H", 0.6667, 0.1667, 0.2471], ["H", 0.8333, 0.5, 0.2471], ["H", 0.0, 0.8333, 0.2471], ["H", 1.0, 0.3333, 0.2471], ["O", 0.099, 0.0355, 0.9155], ["O", 0.9796, 0.5491, 0.7565], ["O", 0.8237, 0.7909, 0.9128], ["O", 0.8304, 0.6783, 0.6118], ["Sn", 0.4085, 0.2354, 0.6959], ["O", 0.1916, 0.3552, 0.6136], ["Sn", 0.8066, 0.3714, 0.7744], ["O", 0.8206, 0.8372, 0.6539], ["O", 0.3738, 0.1306, 0.8139], ["O", 0.1289, 0.8472, 0.7653], ["Sn", 0.8208, 0.3198, 0.9382], ["O", 0.5756, 0.6135, 0.8272], ["O", 0.8268, 0.6098, 0.6606], ["O", 0.0226, 0.3763, 0.6595], ["O", 0.6531, 0.3097, 0.9618], ["O", 0.8311, 0.183, 0.9622], ["O", 0.3179, 0.6788, 0.6117], ["O", 0.8828, 0.7446, 0.8606], ["O", 0.6423, 0.2334, 0.9127], ["Sn", 0.8807, 0.2455, 0.6858], ["O", 0.9869, 0.4818, 0.9624], ["O", 0.3003, 0.4458, 0.8155], ["O", 0.158, 0.8269, 0.6156], ["O", 0.9022, 0.7932, 0.7967], ["O", 0.4873, 0.682, 0.9176], ["Sn", 0.1271, 0.5757, 0.7288], ["O", 0.267, 0.3518, 0.9148], ["O", 0.3878, 0.2004, 0.9163], ["Sn", 0.6493, 0.6768, 0.9373], ["O", 0.7995, 0.1997, 0.8528], ["Sn", 0.0597, 0.0721, 0.6849], ["O", 0.6443, 0.5169, 0.9103], ["Sn", 0.8249, 0.5545, 0.6992], ["O", 0.001, 0.1822, 0.7111], ["O", 0.8843, 0.225, 0.9087], ["Sn", 0.9795, 0.8565, 0.9422], ["O", 0.5559, 0.6311, 0.6749], ["O", 0.9927, 0.9823, 0.6127], ["O", 0.3766, 0.3307, 0.727], ["O", 0.1244, 0.8068, 0.9602], ["O", 0.9195, 0.5082, 0.9158], ["Sn", 0.5453, 0.003, 0.6895], ["O", 0.7013, 0.8392, 0.9613], ["O", 0.7494, 0.534, 0.769], ["O", 0.0387, 0.7735, 0.9071], ["O", 0.5038, 0.3182, 0.6594], ["O", 0.4959, 0.8443, 0.6604], ["Sn", 0.3407, 0.8442, 0.6351], ["O", 0.1876, 0.3557, 0.7605], ["Sn", 0.031, 0.931, 0.8793], ["Sn", 0.3481, 0.3402, 0.6368], ["Sn", 0.9863, 0.8142, 0.6371], ["O", 0.6813, 0.1766, 0.6655], ["O", 0.0472, 0.0314, 0.9638], ["Sn", 0.3211, 0.5231, 0.9373], ["O", 0.6783, 0.3283, 0.6119], ["O", 0.3238, 0.1113, 0.7595], ["Ta", 0.3381, 0.504, 0.7789], ["O", 0.0011, 0.0493, 0.7582], ["Sn", 0.9331, 0.7131, 0.7628], ["O", 0.2466, 0.228, 0.6708], ["O", 0.4368, 0.7129, 0.8608], ["Sn", 0.8388, 0.6094, 0.8942], ["O", 0.2013, 0.3263, 0.963], ["Sn", 0.4822, 0.1161, 0.7834], ["Sn", 0.451, 0.3986, 0.8263], ["Ta", 0.3989, 0.6558, 0.6807], ["O", 0.887, 0.7176, 0.7227], ["O", 0.7486, 0.438, 0.8686], ["Sn", 0.1053, 0.6445, 0.937], ["O", 0.662, 0.8119, 0.6127], ["Ta", 0.4145, 0.8099, 0.8956], ["O", 0.4865, 0.5265, 0.9606], ["Sn", 0.5436, 0.1835, 0.6355], ["Ta", 0.1547, 0.4964, 0.6356], ["Ta", 0.8007, 0.0934, 0.8819], ["Ta", 0.5189, 0.7976, 0.8287], ["Sn", 0.4868, 0.1208, 0.941], ["O", 0.4383, 0.0795, 0.7106], ["O", 0.3239, 0.4986, 0.653], ["O", 0.6713, 0.1898, 0.8018], ["O", 0.6282, 0.4252, 0.7102], ["O", 0.271, 0.6328, 0.9631], ["O", 0.8883, 0.2706, 0.7562], ["O", 0.4319, 0.3868, 0.7821], ["O", 0.8132, 0.1375, 0.6115], ["O", 0.6059, 0.2771, 0.7576], ["O", 0.5171, 0.5025, 0.6153], ["O", 0.4017, 0.0184, 0.6591], ["Sn", 0.2639, 0.9354, 0.7358], ["O", 0.2579, 0.5395, 0.7051], ["O", 0.8816, 0.4328, 0.8133], ["O", 0.4196, 0.3515, 0.865], ["O", 0.9179, 0.1023, 0.6631], ["O", 0.4033, 0.9365, 0.9184], ["O", 0.7328, 0.0913, 0.7103], ["O", 0.0926, 0.9276, 0.668], ["O", 0.1895, 0.0693, 0.7148], ["O", 0.1803, 0.0075, 0.8534], ["O", 0.3122, 0.8502, 0.8698], ["O", 0.482, 0.813, 0.7109], ["Ta", 0.7288, 0.3161, 0.8356], ["O", 0.502, 0.5966, 0.7518], ["Sn", 0.7758, 0.7435, 0.8265], ["O", 0.2378, 0.6312, 0.9111], ["Sn", 0.6705, 0.648, 0.6408], ["O", 0.2808, 0.6294, 0.7572], ["O", 0.4332, 0.9445, 0.759], ["O", 0.4674, 0.9344, 0.8237], ["O", 0.3349, 0.1553, 0.9638], ["O", 0.6163, 0.9466, 0.8885], ["Sn", 0.4927, 0.7935, 0.753], ["Sn", 0.1975, 0.1863, 0.7499], ["Sn", 0.8241, 0.9879, 0.6298], ["O", 0.3606, 0.1921, 0.6138], ["O", 0.9221, 0.0278, 0.873], ["O", 0.0322, 0.5008, 0.6103], ["O", 0.4531, 0.7134, 0.7934], ["O", 0.7156, 0.8873, 0.8305], ["O", 0.5414, 0.1785, 0.8603], ["O", 0.9328, 0.4481, 0.7037], ["Sn", 0.5636, 0.442, 0.7493], ["O", 0.4993, 0.9929, 0.966], ["O", 0.1945, 0.7647, 0.7129], ["Ta", 0.2257, 0.1968, 0.9371], ["O", 0.4863, 0.0034, 0.611], ["Sn", 0.5464, 0.3215, 0.889], ["O", 0.8269, 0.6774, 0.9605], ["Sn", 0.3621, 0.0161, 0.8466], ["Sn", 0.8527, 0.0868, 0.7452], ["O", 0.6206, 0.3864, 0.8196], ["O", 0.6941, 0.9136, 0.7589], ["O", 0.2332, 0.6663, 0.6596]]}, "structure_after_r2scan": {"lattice_angstrom": [[9.567, 5.524, 0.0], [-9.567, 5.524, 0.0], [0.0, 0.0, 48.764]], "sites_fractional": [["Ga", 0.0008, 0.4997, 0.574], ["Ga", 0.1661, 0.8319, 0.5759], ["Ga", 0.0005, 0.9991, 0.5746], ["Ga", 0.167, 0.3341, 0.5754], ["Ga", 0.3331, 0.669, 0.5744], ["Ga", 0.3362, 0.1689, 0.5762], ["Ga", 0.5036, 0.501, 0.5759], ["Ga", 0.6638, 0.8289, 0.5749], ["Ga", 0.5024, 0.0021, 0.5735], ["Ga", 0.6683, 0.3332, 0.5754], ["Ga", 0.8334, 0.6664, 0.5742], ["Ga", 0.8307, 0.1641, 0.575], ["N", 0.1666, 0.6688, 0.5613], ["N", 0.3312, 0.0002, 0.5626], ["N", 0.1683, 0.1676, 0.563], ["N", 0.336, 0.5015, 0.5628], ["N", 0.5008, 0.834, 0.5618], ["N", 0.501, 0.3348, 0.5623], ["N", 0.666, 0.6645, 0.5618], ["N", 0.8324, 0.9963, 0.562], ["N", 0.6675, 0.1675, 0.5612], ["N", 0.8344, 0.5005, 0.5621], ["N", 0.002, 0.8332, 0.5622], ["N", 1.0, 0.3308, 0.5621], ["Ga", 0.1667, 0.6675, 0.5218], ["Ga", 0.3325, 0.0001, 0.5224], ["Ga", 0.1673, 0.1671, 0.5225], ["Ga", 0.3341, 0.5003, 0.5224], ["Ga", 0.5003, 0.8335, 0.5219], ["Ga", 0.5003, 0.3337, 0.5224], ["Ga", 0.6662, 0.6661, 0.5219], ["Ga", 0.833, 0.9995, 0.5221], ["Ga", 0.6671, 0.1671, 0.5217], ["Ga", 0.8333, 0.4998, 0.5221], ["Ga", 0.0007, 0.8333, 0.5221], ["Ga", 1.0, 0.3326, 0.5221], ["N", 0.0, 0.5, 0.509], ["N", 0.1667, 0.8333, 0.509], ["N", 0.0, 0.0, 0.509], ["N", 0.1667, 0.3333, 0.509], ["N", 0.3333, 0.6667, 0.509], ["N", 0.3333, 0.1667, 0.509], ["N", 0.5, 0.5, 0.509], ["N", 0.6667, 0.8333, 0.509], ["N", 0.5, 0.0, 0.509], ["N", 0.6667, 0.3333, 0.509], ["N", 0.8333, 0.6667, 0.509], ["N", 0.8333, 0.1667, 0.509], ["Ga", 0.0, 0.5, 0.4689], ["Ga", 0.1667, 0.8333, 0.4689], ["Ga", 0.0, 0.0, 0.4689], ["Ga", 0.1667, 0.3333, 0.4689], ["Ga", 0.3333, 0.6667, 0.4689], ["Ga", 0.3333, 0.1667, 0.4689], ["Ga", 0.5, 0.5, 0.4689], ["Ga", 0.6667, 0.8333, 0.4689], ["Ga", 0.5, 0.0, 0.4689], ["Ga", 0.6667, 0.3333, 0.4689], ["Ga", 0.8333, 0.6667, 0.4689], ["Ga", 0.8333, 0.1667, 0.4689], ["N", 0.1667, 0.6667, 0.4557], ["N", 0.3333, 1.0, 0.4557], ["N", 0.1667, 0.1667, 0.4557], ["N", 0.3333, 0.5, 0.4557], ["N", 0.5, 0.8333, 0.4557], ["N", 0.5, 0.3333, 0.4557], ["N", 0.6667, 0.6667, 0.4557], ["N", 0.8333, 1.0, 0.4557], ["N", 0.6667, 0.1667, 0.4557], ["N", 0.8333, 0.5, 0.4557], ["N", 0.0, 0.8333, 0.4557], ["N", 1.0, 0.3333, 0.4557], ["Ga", 0.1667, 0.6667, 0.4156], ["Ga", 0.3333, 1.0, 0.4156], ["Ga", 0.1667, 0.1667, 0.4156], ["Ga", 0.3333, 0.5, 0.4156], ["Ga", 0.5, 0.8333, 0.4156], ["Ga", 0.5, 0.3333, 0.4156], ["Ga", 0.6667, 0.6667, 0.4156], ["Ga", 0.8333, 1.0, 0.4156], ["Ga", 0.6667, 0.1667, 0.4156], ["Ga", 0.8333, 0.5, 0.4156], ["Ga", 0.0, 0.8333, 0.4156], ["Ga", 1.0, 0.3333, 0.4156], ["N", 0.0, 0.5, 0.4025], ["N", 0.1667, 0.8333, 0.4025], ["N", 0.0, 0.0, 0.4025], ["N", 0.1667, 0.3333, 0.4025], ["N", 0.3333, 0.6667, 0.4025], ["N", 0.3333, 0.1667, 0.4025], ["N", 0.5, 0.5, 0.4025], ["N", 0.6667, 0.8333, 0.4025], ["N", 0.5, 0.0, 0.4025], ["N", 0.6667, 0.3333, 0.4025], ["N", 0.8333, 0.6667, 0.4025], ["N", 0.8333, 0.1667, 0.4025], ["Ga", 0.0, 0.5, 0.3623], ["Ga", 0.1667, 0.8333, 0.3623], ["Ga", 0.0, 0.0, 0.3623], ["Ga", 0.1667, 0.3333, 0.3623], ["Ga", 0.3333, 0.6667, 0.3623], ["Ga", 0.3333, 0.1667, 0.3623], ["Ga", 0.5, 0.5, 0.3623], ["Ga", 0.6667, 0.8333, 0.3623], ["Ga", 0.5, 0.0, 0.3623], ["Ga", 0.6667, 0.3333, 0.3623], ["Ga", 0.8333, 0.6667, 0.3623], ["Ga", 0.8333, 0.1667, 0.3623], ["N", 0.1667, 0.6667, 0.3492], ["N", 0.3333, 1.0, 0.3492], ["N", 0.1667, 0.1667, 0.3492], ["N", 0.3333, 0.5, 0.3492], ["N", 0.5, 0.8333, 0.3492], ["N", 0.5, 0.3333, 0.3492], ["N", 0.6667, 0.6667, 0.3492], ["N", 0.8333, 1.0, 0.3492], ["N", 0.6667, 0.1667, 0.3492], ["N", 0.8333, 0.5, 0.3492], ["N", 0.0, 0.8333, 0.3492], ["N", 1.0, 0.3333, 0.3492], ["H", 0.3333, 1.0, 0.3283], ["H", 0.1667, 0.1667, 0.3283], ["H", 0.3333, 0.5, 0.3283], ["H", 0.5, 0.8333, 0.3283], ["H", 0.6667, 0.6667, 0.3283], ["H", 0.6667, 0.1667, 0.3283], ["H", 0.8333, 0.5, 0.3283], ["H", 0.0, 0.8333, 0.3283], ["H", 1.0, 0.3333, 0.3283], ["Ga", 0.9992, 0.4966, 0.0005], ["Ga", 0.1644, 0.8322, 0.0002], ["Ga", 0.0024, 0.0068, 0.0017], ["Ga", 0.1682, 0.3324, 0.0006], ["Ga", 0.3294, 0.6662, 0.0003], ["Ga", 0.3328, 0.1653, 0.0024], ["Ga", 0.4985, 0.5026, 0.9994], ["Ga", 0.6695, 0.835, 0.9982], ["Ga", 0.5012, 0.0003, 0.0023], ["Ga", 0.6652, 0.3296, 0.9995], ["Ga", 0.8309, 0.6658, 0.9998], ["Ga", 0.8313, 0.1682, 0.9988], ["N", 0.1633, 0.6668, 0.0133], ["N", 0.3288, 0.9966, 0.014], ["N", 0.1693, 0.1693, 0.0148], ["N", 0.3333, 0.5014, 0.0132], ["N", 0.4999, 0.8296, 0.0127], ["N", 0.5008, 0.3363, 0.0126], ["N", 0.6658, 0.6658, 0.0129], ["N", 0.8334, 0.0028, 0.0128], ["N", 0.6673, 0.1677, 0.0145], ["N", 0.8321, 0.4992, 0.0124], ["N", 0.9981, 0.8339, 0.0127], ["N", 0.0022, 0.3329, 0.0132], ["Ga", 0.1663, 0.6667, 0.0533], ["Ga", 0.3324, 0.9991, 0.0537], ["Ga", 0.167, 0.1673, 0.054], ["Ga", 0.3336, 0.5001, 0.0531], ["Ga", 0.5005, 0.8323, 0.0528], ["Ga", 0.501, 0.3347, 0.0529], ["Ga", 0.6665, 0.6668, 0.0528], ["Ga", 0.8326, 0.0006, 0.0528], ["Ga", 0.6676, 0.1673, 0.0536], ["Ga", 0.8329, 0.4998, 0.0527], ["Ga", 0.9997, 0.8332, 0.053], ["Ga", 0.0001, 0.3327, 0.053], ["N", 0.0, 0.5, 0.0664], ["N", 0.1667, 0.8333, 0.0664], ["N", 0.0, 0.0, 0.0664], ["N", 0.1667, 0.3333, 0.0664], ["N", 0.3333, 0.6667, 0.0664], ["N", 0.3333, 0.1667, 0.0664], ["N", 0.5, 0.5, 0.0664], ["N", 0.6667, 0.8333, 0.0664], ["N", 0.5, 0.0, 0.0664], ["N", 0.6667, 0.3333, 0.0664], ["N", 0.8333, 0.6667, 0.0664], ["N", 0.8333, 0.1667, 0.0664], ["Ga", 0.0, 0.5, 0.1065], ["Ga", 0.1667, 0.8333, 0.1065], ["Ga", 0.0, 0.0, 0.1065], ["Ga", 0.1667, 0.3333, 0.1065], ["Ga", 0.3333, 0.6667, 0.1065], ["Ga", 0.3333, 0.1667, 0.1065], ["Ga", 0.5, 0.5, 0.1065], ["Ga", 0.6667, 0.8333, 0.1065], ["Ga", 0.5, 0.0, 0.1065], ["Ga", 0.6667, 0.3333, 0.1065], ["Ga", 0.8333, 0.6667, 0.1065], ["Ga", 0.8333, 0.1667, 0.1065], ["N", 0.1667, 0.6667, 0.1196], ["N", 0.3333, 1.0, 0.1196], ["N", 0.1667, 0.1667, 0.1196], ["N", 0.3333, 0.5, 0.1196], ["N", 0.5, 0.8333, 0.1196], ["N", 0.5, 0.3333, 0.1196], ["N", 0.6667, 0.6667, 0.1196], ["N", 0.8333, 1.0, 0.1196], ["N", 0.6667, 0.1667, 0.1196], ["N", 0.8333, 0.5, 0.1196], ["N", 0.0, 0.8333, 0.1196], ["N", 1.0, 0.3333, 0.1196], ["Ga", 0.1667, 0.6667, 0.1598], ["Ga", 0.3333, 1.0, 0.1598], ["Ga", 0.1667, 0.1667, 0.1598], ["Ga", 0.3333, 0.5, 0.1598], ["Ga", 0.5, 0.8333, 0.1598], ["Ga", 0.5, 0.3333, 0.1598], ["Ga", 0.6667, 0.6667, 0.1598], ["Ga", 0.8333, 1.0, 0.1598], ["Ga", 0.6667, 0.1667, 0.1598], ["Ga", 0.8333, 0.5, 0.1598], ["Ga", 0.0, 0.8333, 0.1598], ["Ga", 1.0, 0.3333, 0.1598], ["N", 0.0, 0.5, 0.1729], ["N", 0.1667, 0.8333, 0.1729], ["N", 0.0, 0.0, 0.1729], ["N", 0.1667, 0.3333, 0.1729], ["N", 0.3333, 0.6667, 0.1729], ["N", 0.3333, 0.1667, 0.1729], ["N", 0.5, 0.5, 0.1729], ["N", 0.6667, 0.8333, 0.1729], ["N", 0.5, 0.0, 0.1729], ["N", 0.6667, 0.3333, 0.1729], ["N", 0.8333, 0.6667, 0.1729], ["N", 0.8333, 0.1667, 0.1729], ["Ga", 0.0, 0.5, 0.213], ["Ga", 0.1667, 0.8333, 0.213], ["Ga", 0.0, 0.0, 0.213], ["Ga", 0.1667, 0.3333, 0.213], ["Ga", 0.3333, 0.6667, 0.213], ["Ga", 0.3333, 0.1667, 0.213], ["Ga", 0.5, 0.5, 0.213], ["Ga", 0.6667, 0.8333, 0.213], ["Ga", 0.5, 0.0, 0.213], ["Ga", 0.6667, 0.3333, 0.213], ["Ga", 0.8333, 0.6667, 0.213], ["Ga", 0.8333, 0.1667, 0.213], ["N", 0.1667, 0.6667, 0.2262], ["N", 0.3333, 1.0, 0.2262], ["N", 0.1667, 0.1667, 0.2262], ["N", 0.3333, 0.5, 0.2262], ["N", 0.5, 0.8333, 0.2262], ["N", 0.5, 0.3333, 0.2262], ["N", 0.6667, 0.6667, 0.2262], ["N", 0.8333, 1.0, 0.2262], ["N", 0.6667, 0.1667, 0.2262], ["N", 0.8333, 0.5, 0.2262], ["N", 0.0, 0.8333, 0.2262], ["N", 1.0, 0.3333, 0.2262], ["H", 0.3333, 1.0, 0.2471], ["H", 0.1667, 0.1667, 0.2471], ["H", 0.3333, 0.5, 0.2471], ["H", 0.5, 0.8333, 0.2471], ["H", 0.6667, 0.6667, 0.2471], ["H", 0.6667, 0.1667, 0.2471], ["H", 0.8333, 0.5, 0.2471], ["H", 0.0, 0.8333, 0.2471], ["H", 1.0, 0.3333, 0.2471], ["O", 0.1088, 0.0353, 0.9171], ["O", 0.9757, 0.5514, 0.7559], ["O", 0.8358, 0.7965, 0.9134], ["O", 0.8325, 0.6824, 0.6119], ["Sn", 0.4186, 0.2528, 0.6966], ["O", 0.1917, 0.3558, 0.6138], ["Sn", 0.801, 0.3752, 0.7743], ["O", 0.8199, 0.8392, 0.6541], ["O", 0.3508, 0.0847, 0.8131], ["O", 0.1287, 0.845, 0.764], ["Sn", 0.8276, 0.3197, 0.9378], ["O", 0.6022, 0.6334, 0.8263], ["O", 0.8188, 0.6073, 0.6606], ["O", 0.0269, 0.3793, 0.6603], ["O", 0.6592, 0.3082, 0.9619], ["O", 0.8356, 0.1832, 0.9622], ["O", 0.3186, 0.6799, 0.6117], ["O", 0.9009, 0.7524, 0.8611], ["O", 0.651, 0.2412, 0.9125], ["Sn", 0.8785, 0.2492, 0.6858], ["O", 0.99, 0.4839, 0.9624], ["O", 0.3107, 0.4678, 0.8174], ["O", 0.1592, 0.8304, 0.6158], ["O", 0.9216, 0.7997, 0.7975], ["O", 0.4975, 0.6856, 0.9178], ["Sn", 0.1285, 0.5864, 0.7287], ["O", 0.2755, 0.3558, 0.9154], ["O", 0.3963, 0.2063, 0.9165], ["Sn", 0.6596, 0.6805, 0.9376], ["O", 0.802, 0.2069, 0.8522], ["Sn", 0.0617, 0.0798, 0.6849], ["O", 0.6579, 0.5223, 0.911], ["Sn", 0.8182, 0.554, 0.6989], ["O", 0.0013, 0.1896, 0.7114], ["O", 0.8863, 0.2197, 0.9083], ["Sn", 0.9883, 0.8571, 0.9432], ["O", 0.5562, 0.6338, 0.6751], ["O", 0.9906, 0.9864, 0.6128], ["O", 0.3708, 0.3348, 0.7278], ["O", 0.1297, 0.8049, 0.9608], ["O", 0.9294, 0.5063, 0.9148], ["Sn", 0.5426, 0.0065, 0.6895], ["O", 0.7017, 0.8391, 0.9618], ["O", 0.7461, 0.5416, 0.7699], ["O", 0.0474, 0.7718, 0.9081], ["O", 0.5067, 0.3235, 0.6593], ["O", 0.4977, 0.8469, 0.6607], ["Sn", 0.3419, 0.8457, 0.6348], ["O", 0.1854, 0.359, 0.7628], ["Sn", 0.043, 0.9362, 0.881], ["Sn", 0.3485, 0.3423, 0.6368], ["Sn", 0.9882, 0.8229, 0.6363], ["O", 0.6796, 0.1799, 0.6657], ["O", 0.0518, 0.0309, 0.9648], ["Sn", 0.3315, 0.5268, 0.9376], ["O", 0.6761, 0.3311, 0.6122], ["O", 0.318, 0.1174, 0.7601], ["Ta", 0.3358, 0.5131, 0.7799], ["O", 0.9944, 0.0554, 0.7596], ["Sn", 0.9322, 0.7152, 0.7623], ["O", 0.2506, 0.2343, 0.6717], ["O", 0.4563, 0.7164, 0.8612], ["Sn", 0.8501, 0.6106, 0.8941], ["O", 0.2046, 0.3274, 0.9634], ["Sn", 0.4792, 0.121, 0.7833], ["Sn", 0.4644, 0.4271, 0.8282], ["Ta", 0.3996, 0.6593, 0.6807], ["O", 0.8778, 0.7151, 0.7228], ["O", 0.7527, 0.446, 0.867], ["Sn", 0.113, 0.6448, 0.937], ["O", 0.6603, 0.8129, 0.613], ["Ta", 0.4265, 0.8105, 0.8956], ["O", 0.4945, 0.529, 0.9607], ["Sn", 0.542, 0.1849, 0.6355], ["Ta", 0.1552, 0.4976, 0.6356], ["Ta", 0.8107, 0.0958, 0.8802], ["Ta", 0.5371, 0.8033, 0.8291], ["Sn", 0.4953, 0.1262, 0.9405], ["O", 0.4381, 0.0894, 0.7102], ["O", 0.3238, 0.5001, 0.6534], ["O", 0.6708, 0.1921, 0.8008], ["O", 0.6209, 0.4281, 0.7109], ["O", 0.2753, 0.6313, 0.9634], ["O", 0.8819, 0.2747, 0.7559], ["O", 0.4338, 0.4009, 0.784], ["O", 0.8138, 0.1406, 0.6118], ["O", 0.5998, 0.285, 0.758], ["O", 0.5168, 0.5043, 0.6155], ["O", 0.4008, 0.0183, 0.6592], ["Sn", 0.2625, 0.9453, 0.7351], ["O", 0.2578, 0.5461, 0.7056], ["O", 0.8745, 0.4397, 0.8127], ["O", 0.4388, 0.3829, 0.8668], ["O", 0.9145, 0.1037, 0.6636], ["O", 0.4221, 0.9451, 0.9169], ["O", 0.7302, 0.0945, 0.7104], ["O", 0.091, 0.9333, 0.6678], ["O", 0.1776, 0.0674, 0.7159], ["O", 0.2096, 0.0287, 0.8601], ["O", 0.314, 0.8388, 0.8701], ["O", 0.479, 0.8178, 0.7111], ["Ta", 0.7257, 0.316, 0.8353], ["O", 0.4965, 0.6016, 0.752], ["Sn", 0.8021, 0.7675, 0.8276], ["O", 0.2486, 0.6341, 0.9115], ["Sn", 0.6707, 0.6499, 0.6408], ["O", 0.2775, 0.6372, 0.758], ["O", 0.4321, 0.9522, 0.7582], ["O", 0.4942, 0.9432, 0.8277], ["O", 0.3415, 0.1623, 0.9643], ["O", 0.6308, 0.9493, 0.8883], ["Sn", 0.4892, 0.8008, 0.7533], ["Sn", 0.19, 0.1897, 0.75], ["Sn", 0.8206, 0.9893, 0.6301], ["O", 0.3587, 0.1922, 0.6143], ["O", 0.9374, 0.0335, 0.8729], ["O", 0.0316, 0.5013, 0.6106], ["O", 0.4575, 0.7235, 0.7937], ["O", 0.7368, 0.9045, 0.8322], ["O", 0.5421, 0.1831, 0.861], ["O", 0.9267, 0.4498, 0.7032], ["Sn", 0.5589, 0.4497, 0.7505], ["O", 0.4875, 0.9912, 0.9661], ["O", 0.1962, 0.7736, 0.7122], ["Ta", 0.2323, 0.2002, 0.9379], ["O", 0.4885, 0.005, 0.6112], ["Sn", 0.5522, 0.3283, 0.8893], ["O", 0.8317, 0.6796, 0.9611], ["Sn", 0.3707, 0.0097, 0.8481], ["Sn", 0.8483, 0.0918, 0.7451], ["O", 0.5983, 0.3655, 0.8191], ["O", 0.6908, 0.9188, 0.7592], ["O", 0.2342, 0.6689, 0.6596]]}, "definitions": "The barrier for holes is the channel's valence edge less the insulator's, and that for electrons is the insulator's conduction edge less the channel's. By our own rule, the glass's valence edge passes over one filled level for every 20 anions, which in oxides usually puts it 0.2 to 0.7 eV under the highest, and with nitrogen can put it further. Its conduction edge passes over up to as many empty levels that are spread over fewer than ten atoms.", "run_times": ["r²SCAN and HSE06 on the channel's crystal (4 atoms): 11 s on 16 vCPUs (Intel Xeon).", "melt, quench and vibrations of the glass with PET-MAD, 6 runs (93 atoms): 1,549 to 2,548 s each on 4 vCPUs (AMD EPYC).", "r²SCAN relaxation of the glass in the DFT code, 6 runs (93 atoms): 180 to 453 s each on 16 vCPUs (AMD EPYC, Intel Xeon).", "levels of the glass in the DFT code, once with HSE06 and twice with dielectric-dependent PBE0, 6 runs (93 atoms): 226 to 415 s each on 16 vCPUs (AMD EPYC, Intel Xeon).", "melt and quench of the insulator on the channel with PET-MAD, 10 runs (301 atoms): 1,029 to 1,994 s each on 16 vCPUs (AMD EPYC, Intel Xeon).", "r²SCAN relaxation of the stack in the DFT code, 10 runs (391 atoms): 469 to 1,526 s each on 16 vCPUs (AMD EPYC, Intel Xeon)."]}